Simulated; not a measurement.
{"formula": "La10Si8O3", "space_group": "P6/mmm", "property": "surface energy and work function", "of": {"face": "(1 0 -1 0)", "termination": "half a plane of La2O2, with La at 0.77 Å beneath it as cut"}, "method": {"name": "r²SCAN on a slab", "program": "dft", "known_error": "In our r²SCAN tests, work functions were 0.2 eV too low on average and up to 0.7 (37 faces of 16 crystals), and five elements' mean surface energies within 21% of measurement; compounds' are untested."}, "notes": ["The surface stress is rough: in our test on one face of a metal, it went from 0.8 to 1.9 N/m with the mesh and the thickness.", "The cut leaves half of one plane on each side, and a face that ends in a whole plane can have very different values.", "The slab is bare and stoichiometric. A learned potential (PET-OMat) chose its cut and starting positions, from which r²SCAN relaxed it. A reconstruction may have been missed, and no other thickness was tried."], "structure": {"cell": {"a": 10.981, "c": 4.679}, "sites": [["La", "1a", 0, 0, 0], ["La", "3g", 0.5, 0, 0.5], ["La", "6l", 0.2097, 0.4194, 0], ["Si", "2d", "1/3", "2/3", 0.5], ["Si", "6k", 0.2173, 0, 0.5], ["O", "3f", 0.5, 0, 0]], "relaxed_in": "r²SCAN", "starting_structure": "a measured one from the Crystallography Open Database", "slab": {"atoms": 42, "thickness_A": 19.0, "surface_cell": {"a": 4.68, "b": 10.98, "gamma": 90.0}}}, "values": {"surface_energy_J_per_m2": 0.9, "work_function_eV": 2.26, "tensile_surface_stress_averaged_over_directions_N_per_m": 1.5, "outer_atoms_move_out_from_slab_middle_A": {"La": -0.04, "O": -0.35}}, "ground_state": {"method": "r²SCAN", "program": "dft", "energy_above_hull_meV_per_atom": 8, "magnetic_order": "none"}, "notes_on_the_results": {"notes": ["The cut breaks 15.6 La–La (3.69 Å), 15.6 La–Si (3.10 to 3.32 Å) and 7.8 La–O (2.85 Å) bonds per nm², for the two new faces together."]}, "run_times": {"this_property": ["The learned potential PET-OMat, first guess at the structure, which DFT may not use (21 atoms): 11 s on 4 vCPUs (AMD EPYC).", "The learned potential PET-OMat, screening and relaxations of candidate slabs, 3 runs (at most 112 atoms): from 60 s (1 face) to 2.8 min (8 faces) on 16 vCPUs (Intel Xeon), summing to 5.8 min.", "r²SCAN relaxation in a fixed cell, 4 runs (cell with vacuum): from 9.6 min (42 atoms, 16 k-points, 7 steps) to 58 min (84 atoms, 8 k-points, 8 steps) on 16 vCPUs (AMD EPYC), summing to 1.7 h.", "r²SCAN single point, 8 runs: from 18 s (21 atoms, 350 k-points) to 9.8 min (84 atoms, 18 k-points, cell with vacuum) on 16 vCPUs (AMD EPYC), summing to 22 min.", "Together these used 35 vCPU-hours.", "These runs were for 4 cuts of its faces together."]}}